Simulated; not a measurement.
{"formula": "TlSn2Cl5", "space_group": "I4/mcm", "property": "effective masses", "method": {"name": "r²SCAN+rVV10 without spin–orbit coupling or phonons, as the bare bands' conductivity masses, averaged over each edge's carriers at 300 K", "program": "The DFT code and BoltzTraP2 26.3.1", "known_error": "In our tests against HSE06 with spin–orbit coupling, r²SCAN's mean masses were 8% off for the electrons of 12 semiconductors and 13% off for the holes of nine, which were mostly too light."}, "notes": ["A carrier's mass is the harmonic mean over directions.", "The distance to the next band is the least at one k-point, among the states within 0.1 eV of the edge.", "Spin–orbit coupling on its heavy atoms can change the masses markedly.", "Values are capped at 50 mₑ. A heavier mass is only rough, and the interpolation's noise can make it far too light.", "Coordinates of k are in the reciprocal axes of the conventional cell.", "The remaining notes are on the crystal's structure and ground state.", "Without spin–orbit coupling, the gap in r²SCAN+rVV10 of a halide of Tl or Pb is typically about 10% too narrow."], "values": {"electron_mass_mₑ": 0.62, "electron_masses_by_direction_mₑ": {"in the ab plane": 0.41, "along c": "over 50"}, "electron_density_of_states_mass_mₑ": 1.6, "effective_density_of_conduction_states_at_300_K_per_cm3": 5.2e+19, "conduction_bottom_at": "zone-boundary point k = (0, 0, 1)", "distance_to_the_next_conduction_band_eV": 0.33, "hole_mass_mₑ": 1.9, "hole_masses_by_direction_mₑ": {"in the ab plane": 1.7, "along c": 2.3}, "hole_density_of_states_mass_mₑ": 5.0, "effective_density_of_valence_states_at_300_K_per_cm3": 2.8e+20, "valence_top_at": "near k = (0.64, 0.36, 0)", "distance_to_the_next_valence_band_eV": 0.05}, "structure": {"cell": {"a": 7.959, "c": 13.709}, "sites": [["Tl", "4a", 0, 0, 0.25], ["Sn", "8h", 0.1744, 0.6744, 0], ["Cl", "4c", 0, 0, 0], ["Cl", "16l", 0.1652, 0.6652, 0.3635]], "relaxed_in": "r²SCAN+rVV10", "starting_structure": "a calculated one, made by putting other elements into a structure from the Materials Project or the Crystallography Open Database and relaxing it with the learned potential PET-OMat"}, "ground_state": {"method": "r²SCAN+rVV10", "program": "dft", "energy_above_hull_meV_per_atom": 0, "magnetic_order": "none"}, "notes_on_the_results": {"notes": ["Electrons, whose edge lies at the zone-boundary point k = (0, 0, 1): 0.41 mₑ in the ab plane and 83 along c, with a harmonic mean of 0.62. Their density-of-states mass, with all bands and valleys, is 1.63 mₑ. At the edge's own wavevector, the next band lies 0.56 eV higher. Among the states within 0.1 eV of the edge, that vertical distance falls to about 0.33 eV."]}, "run_times": {"this_property": ["r²SCAN+rVV10 single point with band energies, 6 runs (16 atoms, 3×3×3 k-mesh): from 5 s (bands at 20 k-points) to 29 s (bands at 320 k-points) on 16 vCPUs, summing to 95 s.", "r²SCAN+rVV10 single point with band energies (16 atoms, 3×3×3 k-mesh, bands at 1 k-point): 20 s on 4 vCPUs (Intel Xeon).", "BoltzTraP2, band interpolation and Boltzmann transport (16 atoms, 6 bands, 403 irreducible k-points): 10 s on 4 vCPUs (AMD EPYC).", "Together these used 27 vCPU-minutes."]}}